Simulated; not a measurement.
{"step": "CHCHC(O)CHC* + O* → CCHC(O)CHC* + OH*", "face": "Ru(0001)", "about": "Part of a network of reactions for the thermal atomic layer deposition of Ru on itself. The slab was cut from the crystal at rev-vdW-DF2's lattice (a = 2.711, c = 4.276 Å), and is 6.4 Å thick, with its lowest 50% of atoms held. In rev-vdW-DF2's tests of this slab with Cl, CO and an adatom, a finer k-mesh than the energies' moved an energy of adsorption by up to 0.01 eV (0.5%), a wider cell (where the site was the same) by 0.01 eV (0.6%), and more held layers by 0.07 eV (3.3%), where the percentages are of those energies' mean size.", "method": "Plane-wave PAW DFT in our DFT code. rev-vdW-DF2 made the structures and vibrations, from starts that learned potentials proposed, and r²SCAN+rVV10, optB88-vdW and RPBE are single points on those structures. optB88-vdW is close kin to rev-vdW-DF2, so their agreement shows little, and RPBE has no dispersion, so it binds large fragments too weakly. A star marks what is adsorbed. Each fragment is alone in its cell on a clean face, where a film that grows is crowded and rough. Energies are electronic, with no zero-point energy unless they say so. The slab is Ru64, with its lowest 32 atoms held, in a cell of 1.02 nm² by 22.5 Å, with a dipole correction. Its k-mesh is 2×2 shifted for structures and 3×3 shifted for energies, which are extrapolated from a Gaussian smearing of 0.2 eV. Each energy had a search for lower electronic states. rev-vdW-DF2's also tested for a magnet, and the other methods have spin only where it found one. Wavenumbers are with the slab held still, so by the reduced mass the stretch of a bond to one of its atoms is too low, by up to about half where that atom is much the lighter. Reactants and products are each at their lowest found, and apart, from runs that aren't among those timed here. Atoms count as bonded within 1.22 times the sum of their covalent radii plus 0.1 Å, and hollows of different stacking aren't told apart.", "search": "The learned potential PET-MAD began 18 scans and 40 guesses with the bonds half made, and refined the lowest, which it also tried at 24 other places. Another learned potential climbed from 32 copies of the lowest tops. DFT tried 2 of the lowest paths, and a lower one may exist. Moves between sites and conformers are taken to be faster than the step. One calculator jumped between all these structures, which is the likely cause of any warning on its trajectory's energy.", "known_errors": ["Against 15 barriers of small molecules on Ru, Rh, Ir and NiAl, derived from measurements (three are those of functionals that match molecular beams, one of them RPBE), the mean absolute error was 0.41 eV (46% of the mean size) in rev-vdW-DF2, 0.50 (55%) in r²SCAN+rVV10, 0.35 (39%) in optB88-vdW and 0.16 (18%) in RPBE. On average rev-vdW-DF2 put the 7 from the gas 0.56 eV (77%) too low, the 5 splittings on the surface 0.29 eV (31%) too low and the 3 recombinations 0.28 eV (22%) too high. In rev-vdW-DF2, 29 differences between them of over 0.2 eV (0.87 on average) were 58% off, and 86% had the right sign. So rev-vdW-DF2 missed our pass mark (0.2 eV and 25%, with differences under 50% off and 85% right in sign). RPBE met it. Trends between faces are barely tested. No measured case had a halogen, a precursor or a large ligand, or was on Mo or a silicide.", "A random 162 steps were searched again on PET-MAD alone, about three times as hard and from another seed. In rev-vdW-DF2 its top was over 0.1 eV lower (about 14% of a typical barrier) in 24, and that much higher in 11. Only 10 of the lower ones were converged saddles that lead to the products, and those were at most 0.5 eV lower.", "As a test of the program alone, VASP made r²SCAN+rVV10 single points on the same structures for 1099 steps of smaller fragments without spin. Its barriers differed from our DFT code's by a mean 0.004 eV (0.6% of their mean size), and by at most 0.03."], "outcome": "The top is a saddle that was converged on DFT's forces, with a negative curvature along its mode. DFT relaxations from its two sides gave the structures before and after it. Those could stop at 0.05 eV/Å, so either may be a shelf and no true minimum.", "top_above_the_reactants_eV": {"rev-vdW-DF2": 1.49, "r²SCAN+rVV10": 1.62, "optB88-vdW": 1.53, "RPBE": 1.48, "range": "0.14 eV, 9% of their mean size (0.13 eV without RPBE)"}, "reaction_energy_eV": {"rev-vdW-DF2": 0.45, "r²SCAN+rVV10": 0.5, "optB88-vdW": 0.45, "RPBE": 0.4, "range": "0.10 eV, 22% of their mean size (0.05 eV without RPBE)", "signs": "agree"}, "rates": {"about": "By transition-state theory, at kT/h over the highest in free energy of the top and the two sides, with no tunnelling, diffusion or count of equivalent paths. Where two fragments meet, a constant is per site, and is to be multiplied by both coverages. The adsorbate's atoms vibrate harmonically on a rigid slab, with imaginary modes and those under 50 cm⁻¹ raised to that, which understates the entropy of what is loosely bound.", "°C": [200, 300, 400], "forward": {"rev-vdW-DF2_zero_point_change_to_the_top_eV": -0.14, "rev-vdW-DF2_prefactor_over_the_top_at_300_°C_per_s": "1.3e+13", "log10_rate_constant_per_s": {"rev-vdW-DF2": [-1.4, 1.2, 3.1], "r²SCAN+rVV10": [-2.7, 0.1, 2.1], "optB88-vdW": [-1.9, 0.8, 2.7], "RPBE": [-1.3, 1.3, 3.1], "range": [1.4, 1.2, 1.0], "range_without_RPBE": [1.3, 1.1, 1.0]}}, "backward": {"rev-vdW-DF2_zero_point_change_to_the_top_eV": -0.14, "rev-vdW-DF2_prefactor_over_the_top_at_300_°C_per_s": "4.4e+12", "log10_rate_constant_per_s": {"rev-vdW-DF2": [3.1, 4.7, 5.9], "r²SCAN+rVV10": [2.2, 4.0, 5.3], "optB88-vdW": [2.5, 4.3, 5.6], "RPBE": [2.6, 4.4, 5.6], "range": [0.9, 0.7, 0.6], "range_without_RPBE": [0.9, 0.7, 0.6]}}}, "in_rev-vdW-DF2": {"apart": {"CHCHC(O)CHC*": "C to 3 Ru (×2); C to 1 Ru (×3); O to 1 Ru; H to 1 Ru", "O*": "O to 3 Ru", "CCHC(O)CHC*": "C to 3 Ru (×2); C to 1 Ru (×2); O to 1 Ru", "OH*": "O to 3 Ru"}, "along_the_path": {"before": {"eV_against_the_top_on_the_structures_mesh": -1.18, "parting_C8–H9_Å": 1.11, "forming_H9–O10_Å": 2.34, "bonded": "C to 3 Ru (×2); C to 1 Ru (×3); O to 1 Ru; O to 3 Ru"}, "top": {"eV_against_the_top_on_the_structures_mesh": 0.0, "parting_C8–H9_Å": 1.5, "forming_H9–O10_Å": 1.28, "bonded": "C to 3 Ru (×2); C to 1 Ru (×2); O to 1 Ru; H to 1 Ru; O to 3 Ru"}, "after": {"eV_against_the_top_on_the_structures_mesh": -0.86, "parting_C8–H9_Å": 3.16, "forming_H9–O10_Å": 0.98, "bonded": "C to 3 Ru (×2); C to 1 Ru (×2); O to 1 Ru; O to 3 Ru"}}, "at_the_top": {"bonds_to_the_slab_Å": {"C1–Ru(s)": [2.02, 2.02, 2.09], "C2–Ru(s)": [2.15], "O5–Ru(s)": [2.18], "C6–Ru(s)": [2.15], "C8–Ru(s)": [2.02, 2.13, 2.16], "H9–Ru(s)": [1.95], "O10–Ru(s)": [2.05, 2.15, 2.16]}, "own_bonds_Å": {"C1–C2": 1.43, "C2–C4": 1.48, "C4–O5": 1.31, "C4–C6": 1.48, "C6–C8": 1.44}, "bader_charge_e": -1.95, "bader_charges_e": {"C1": -0.46, "C2": -0.11, "C4": 0.69, "O5": -1.06, "C6": -0.11, "C8": -0.53, "O10": -0.92}, "work_function_eV": {"clean": 5.3, "with_it": 5.09}, "d_band_centre_of_the_bonded_atoms_when_clean_eV": -1.46, "largest_move_of_a_slab_atom_Å": 0.16, "wavenumbers_cm-1": "1634i 152 226 257 278 296 314 426 442 451 463 464 513 525 576 593 697 763 768 819 852 1116 1120 1174 1227 1238 1295 1376 3050 3050", "structure_Å": "C1 0.00 0.00 1.34; C2 1.12 -0.52 2.08; H3 1.08 -1.44 2.67; C4 2.39 0.23 2.10; O5 3.53 -0.42 2.21; C6 2.38 1.70 2.11; H7 3.13 2.20 2.73; C8 1.31 2.40 1.44; H9 0.63 3.68 1.82; O10 -0.10 4.68 1.46; Ru(s) -1.41 -0.74 0.11; Ru(s) -0.04 1.63 0.15; Ru(s) 1.37 -0.76 -0.05; Ru(s) 4.05 -0.69 0.11; Ru(s) 2.74 1.68 -0.01; Ru(s) 1.39 4.02 0.06; Ru(s) -1.42 3.95 0.07; Ru(s) 0.01 6.32 0.06"}}, "run_times": ["a search for a fragment's poses with the learned potential PET-MAD (73 atoms): 375 s on 16 vCPUs (AMD EPYC).", "a search for a step's saddles with the learned potential PET-MAD (74 atoms): 1,086 s on 16 vCPUs (AMD EPYC).", "rev-vdW-DF2 search for a saddle and its ends in our DFT code, with the learned potential PET-MAD choosing the steps (74 atoms): 563 s on 16 vCPUs (AMD EPYC).", "rev-vdW-DF2 relaxation of a slab in our DFT code (64 atoms): 29 s on 16 vCPUs (AMD EPYC).", "rev-vdW-DF2 single point on a slab in our DFT code, with a search for lower electronic states, 3 runs (64 to 74 atoms): 16 to 310 s each on 16 vCPUs (AMD EPYC).", "r²SCAN+rVV10 single point on a slab in our DFT code, with a search for lower electronic states, 2 runs (64 to 74 atoms): 130 to 197 s each on 16 vCPUs (AMD EPYC).", "optB88-vdW single point on a slab in our DFT code, with a search for lower electronic states, 2 runs (64 to 74 atoms): 32 to 61 s each on 16 vCPUs (AMD EPYC).", "RPBE single point on a slab in our DFT code, with a search for lower electronic states, 2 runs (64 to 74 atoms): 24 to 51 s each on 16 vCPUs (AMD EPYC).", "searches for saddles and their ends with a learned potential, and not DFT (74 atoms): 17 s on one shared H100.", "rev-vdW-DF2 force constants of an adsorbate by finite differences in our DFT code, 2 runs (74 atoms): 374 to 428 s each on 16 vCPUs (AMD EPYC)."]}